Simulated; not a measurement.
{"subject": "Diffusion of one Ag adatom on Cu(100) under 1.5% of biaxial compression", "series": ["Adatoms on Cu(100) under 1.5% of biaxial compression, in which the adatom changes", "Ag adatoms on Cu(100), under strain, in which the biaxial strain changes"], "substrate": "The cell has Cu₈₀ and one adatom, in 9.92 × 9.92 Å at 90°, and is 22.6 Å high. It was cut from the fcc crystal (a = 3.561 Å in r²SCAN+rVV10), with close-packed rows along x, and its lowest 32 atoms are held. The clean slab was relaxed in each semilocal method, also from one random shake, which found nothing lower by over 0.02 eV. No other reconstruction was tried, whatever the real face does.", "method": {"r²SCAN+rVV10": "Plane-wave PAW in the DFT code, with a cutoff of 450 eV (the middle of a smooth one), 3 × 3 k-points centred on Γ, Gaussian smearing of 0.15 eV extrapolated to zero, and a dipole correction. Sites and saddles were run without spin, unless a test of each found a lower magnetic state. Each site and saddle is converged to 0.03 eV/Å on DFT's own forces, and each saddle's DFT curvature along its path is negative or nearly zero, unless a doubt says otherwise. Forces had an SCF tolerance of 1e-6 eV an atom, which is looser than the default. Each energy had the default, and the program's search for lower electronic states.", "PBEsol": "Converged in the same way at its own lattice constant (+0.1%), with a cutoff of 420 eV. Its points began at r²SCAN+rVV10's, and it had no search of its own for other sites or paths.", "RPBE": "Converged in the same way at its own lattice constant (+3.2%), with a cutoff of 420 eV. Its points began at r²SCAN+rVV10's, and it had no search of its own for other sites or paths.", "search": "The learned potential PET-MAD-S v1.6.0, corrected to this case's 6 r²SCAN+rVV10 points, proposed the structures. From 3 unlike places it found 1 site and traced 1 path between sites, and 2 exchanges with one surface atom, of which DFT followed the lowest if it came within about 0.6 eV of the hops. Every energy here is DFT's, but which sites a saddle joins, and the stability of each point in other directions, rest on that corrected potential. An exchange that DFT didn't follow can still end far below the adatom's lowest site.", "left_out": "The energies have no zero-point or thermal part, and no spin–orbit coupling. The cell is neutral, and the surface has no defects but those named."}, "known_errors": ["No measurement on a strained, capped, alloyed or partly covered metal was compared. Against 87 measured barriers on flat faces, mostly of metals, r²SCAN+rVV10's median error is 26% (0.08 eV), more often too high than too low, which misses our mark of 20%. Between cases that share an adatom or a substrate and differ by over 0.1 eV, it has the right order in 169 of 186 pairs, with a mean error of 47% of the mean difference. The measurements have errors too, and those of different laboratories sometimes differ severalfold. On the 67 that all three have, the median errors are 25% in r²SCAN+rVV10, 26% in PBEsol and 19% in RPBE.", "Against 26 measured adsorption energies of metal atoms, nearly all on metals, r²SCAN+rVV10's median error is 26% (0.53 eV; always guessing the measured median gives 15%), and it binds too strongly in 21. That misses our mark of 10%.", "A harder search from other starts, begun on another potential, was made for 24 random cases of this sort. It changed none of 31 barriers by over 0.03 eV, and 2 more had a value in only one of the searches. Rearranged structures are only met by chance, and it met one over 0.1 eV below the usual search's lowest in 1 of those cases. In one its lowest site was 1.6 eV (20%) higher.", "In 15 random cases on flat metals, two more layers with a finer k-mesh and more vacuum changed barriers by a mean of 0.01 eV (2% of their mean size) and at most 0.03 eV, and adsorption energies by a mean of 0.04 eV (1% or less of their mean size) and at most 0.14 eV. In 1 case the larger cell gave no barrier. In one more the two cells' lowest sites were unlike structures, 2.8 eV apart.", "In 11 random cases on flat metals, a wider cell changed barriers by a mean of 0.01 eV (3% of their mean size) and at most 0.07 eV, and adsorption energies by a mean of 0.04 eV (1% of their mean size) and at most 0.11 eV. In one more the two cells' lowest sites were unlike structures, 1.1 eV apart."], "meanings": "An adsorption energy is from the clean slab and the free atom, and is negative where the atom binds. A barrier for hopping is the highest saddle on the lowest route that was found from the adatom's lowest site to a copy of it, less that site's energy. A structure counts as rearranged, and not as a site, if an atom of the slab has left its place, or if the adatom lies over 2 Å below where it would touch the slab from above (by covalent radii).", "energies_eV": {"barrier for hopping, in the easiest direction": {"r²SCAN+rVV10": 0.406, "PBEsol": 0.425, "RPBE": 0.317}, "adsorption energy": {"r²SCAN+rVV10": -2.841, "PBEsol": -2.765, "RPBE": -1.889}}, "agreement_between_methods": ["The barrier for hopping spans 0.108 eV among these 3 methods, or 28% of their mean size.", "The adsorption energy spans 0.952 eV among these 3 methods, or 38% of their mean size.", "They agree on the sign of each energy that more than one of them gives."], "rates_per_second": {"about": "At 25, 100, 250 and 400 °C, for crossing one copy of that saddle from the site that its barrier counts from, by transition-state theory with no tunnelling or recrossing. Every method takes r²SCAN+rVV10's prefactors, which treat the adatom alone, on a held slab, as a quantum harmonic oscillator. The prefactors haven't been checked against measurements, and an error of 0.1 eV in a barrier changes a rate 49-fold at 25 °C and 5.6-fold at 400 °C.", "hopping, in the easiest direction": {"prefactor": "2.3e12, 2.3e12, 2.3e12, 2.2e12 (from vibrations of 2.3, 2.3 and 3.9 THz at the site, and 2.2 and 4.1 THz across the saddle)", "r²SCAN+rVV10": "3.1e5, 7.4e6, 2.8e8, 2.1e9", "PBEsol": "1.5e5, 4.1e6, 1.8e8, 1.5e9", "RPBE": "9.9e6, 1.2e8, 2.0e9, 9.5e9", "fastest_over_slowest": "67, 29, 11, 6.4"}}, "routes_in_r²SCAN+rVV10": {"barrier for hopping, in the easiest direction": "Routes of this height span the whole plane. On the corrected potential one of them has 1 move, of 2.5 Å, and advances by (0.0, 2.5) Å."}, "sites_and_saddles_in_r²SCAN+rVV10": {"lowest site": {"place": "a fourfold hollow", "nearest_neighbours_A": "4 Cu at 2.58", "height_over_the_clean_slab's_outermost_atom_A": 1.9, "most_displaced_atom_of_the_slab": "Cu, by 0.03 Å", "adatom's_Bader_charge_e": -0.05, "adatom's_Hirshfeld_moment_muB": 0.0, "change_in_the_work_function_eV": -0.27, "atoms_around_the_adatom_A": "Ag 0.00 0.00 0.00; Cu -1.25 1.25 -1.87; Cu 1.25 1.25 -1.87; Cu -1.25 -1.25 -1.87; Cu 1.25 -1.26 -1.87; Cu 0.00 0.00 -3.69"}, "saddle of the hop": {"energy_over_the_lowest_site_eV": 0.406, "place": "a bridge", "nearest_neighbours_A": "2 Cu at 2.47", "height_over_the_clean_slab's_outermost_atom_A": 2.07, "most_displaced_atom_of_the_slab": "Cu, by 0.06 Å", "adatom's_Bader_charge_e": -0.01, "adatom's_Hirshfeld_moment_muB": 0.0, "change_in_the_work_function_eV": -0.32, "adatom's_rough_share_of_the_motion_along_the_path": 0.95, "atoms_around_the_adatom_A": "Ag 0.00 0.00 0.00; Cu -1.27 0.00 -2.12; Cu 1.28 0.00 -2.12; Cu -1.23 2.46 -2.03; Cu -1.23 -2.46 -2.03; Cu 1.24 -2.46 -2.03; Cu 1.24 2.46 -2.03; Cu 0.00 1.25 -3.87; Cu 0.00 -1.25 -3.87"}}, "clean_surface": {"work_function_eV": {"r²SCAN+rVV10": 4.64, "PBEsol": 4.67, "RPBE": 4.32}, "top_layer's_d_band_centre_from_the_Fermi_level_eV": {"r²SCAN+rVV10": {"Cu": -2.54}}}, "free_atom": {"moment_muB": {"r²SCAN+rVV10": 1.0, "PBEsol": 1.0, "RPBE": 1.0}}, "run_times": ["r²SCAN+rVV10 relaxation of a bulk metal in the DFT code (1 atoms): 8 s on 8 vCPUs (AMD EPYC).", "r²SCAN+rVV10 relaxation of a clean slab (80 atoms): 369 s on 16 vCPUs (AMD EPYC).", "search for sites and paths on the learned potential PET-MAD-S v1.6.0 (81 atoms): 100 s on 8 vCPUs (Intel Xeon).", "r²SCAN+rVV10 single points that steer the search in the DFT code (81 atoms): 16 s on one H100.", "search for sites and paths on the learned potential PET-MAD-S v1.6.0, corrected to the DFT points so far, 2 runs (81 atoms): 117 to 160 s each on 8 vCPUs (Intel Xeon).", "r²SCAN+rVV10 points that settle a minimum, and its search for lower states, in the DFT code (81 atoms): 62 s on one H100.", "r²SCAN+rVV10 points that settle a saddle, and its search for lower states, in the DFT code (81 atoms): 44 s on one H100.", "r²SCAN+rVV10 single point of a clean slab, with the search for lower states, in the DFT code (80 atoms): 516 s on 16 vCPUs (AMD EPYC).", "r²SCAN+rVV10 states of a free atom in the DFT code (1 atoms): 28 s on 8 vCPUs (AMD EPYC).", "r²SCAN+rVV10 single points for the adatom's vibrations in the DFT code, 2 runs (81 atoms): 18 to 24 s each on one H100.", "PBEsol relaxation of a bulk metal in the DFT code (1 atoms): 7 s on 8 vCPUs (AMD EPYC).", "PBEsol relaxation of a clean slab, 2 runs (80 atoms): 28 to 242 s each on 16 vCPUs (AMD EPYC).", "PBEsol single point of a clean slab, with the search for lower states, in the DFT code (80 atoms): 342 s on 16 vCPUs (AMD EPYC).", "PBEsol states of a free atom in the DFT code (1 atoms): 9 s on 8 vCPUs (AMD EPYC).", "PBEsol points that settle a minimum, and its search for lower states, in the DFT code (81 atoms): 34 s on one H100.", "PBEsol points that settle a saddle, and its search for lower states, in the DFT code (81 atoms): 28 s on one H100.", "RPBE relaxation of a bulk metal in the DFT code (1 atoms): 6 s on 8 vCPUs (AMD EPYC).", "RPBE relaxation of a clean slab, 2 runs (80 atoms): 22 to 337 s each on 16 vCPUs (AMD EPYC).", "RPBE single point of a clean slab, with the search for lower states, in the DFT code (80 atoms): 310 s on 16 vCPUs (AMD EPYC).", "RPBE states of a free atom in the DFT code (1 atoms): 10 s on 8 vCPUs (AMD EPYC).", "RPBE points that settle a minimum, and its search for lower states, in the DFT code (81 atoms): 37 s on one H100.", "RPBE points that settle a saddle, and its search for lower states, in the DFT code (81 atoms): 52 s on one H100."]}